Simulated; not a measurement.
{"formula": "Hf2NbFe8Al", "space_group": "R3m", "property": "band gap", "method": {"name": "HSE06, without phonons or spin–orbit coupling", "program": "dft", "known_error": "In our tests HSE06 closed several narrow gaps, of up to 0.3 eV, and an optical one of 0.75 eV. A zero can also be false where the real crystal has a lower symmetry."}, "notes": ["The remaining notes are on the crystal's structure and ground state.", "r²SCAN puts the magnetic metals Cr, Fe and Co too low in energy beside many of their compounds, so one that has been made can seem unstable, most of all where that element is among its competing phases.", "r²SCAN can give a metal moments that are too large, or that the real one lacks, and can choose the wrong order."], "values": {"band_gap_eV": 0.0}, "structure": {"cell": {"a": 4.887, "c": 23.946}, "sites": [["Hf", "3a", 0, 0, 0], ["Hf", "3a", 0, 0, 0.1279], ["Nb", "3a", 0, 0, 0.5063], ["Fe", "3a", 0, 0, 0.3143], ["Fe", "3a", 0, 0, 0.815], ["Fe", "9b", 0.167, 0.833, 0.3979], ["Fe", "9b", 0.1672, 0.8328, 0.8985], ["Al", "3a", 0, 0, 0.6279]], "relaxed_in": "r²SCAN", "starting_structure": "a calculated one, made by putting other elements into a structure from the Materials Project or the Crystallography Open Database and relaxing it with the learned potential PET-OMat"}, "ground_state": {"method": "r²SCAN", "program": "dft", "energy_above_hull_meV_per_atom": 31, "band_gap_eV": 0.0, "band_gap_with_spin_orbit_eV": 0.0, "magnetic_order": "ferrimagnetic"}, "notes_on_the_results": {"notes": ["Neither spin has a gap at the Fermi level in HSE06."]}, "run_times": {"this_property": ["HSE06 single point with band energies (12 atoms, 108 k-points, bands at 8 k-points, spin-polarised): 2.8 min on 16 vCPUs (AMD EPYC).", "HSE06 single point (12 atoms, 108 k-points, spin-polarised): 79 s on 16 vCPUs (AMD EPYC).", "Together these used 65 vCPU-minutes."]}}